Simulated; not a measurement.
{"fragment": "Ti(N(CH3)2)2Cl2", "formula": "TiC4H12N2Cl2", "covered_by": "C2H5*, 7 in the cell, or 5.0 a nm²", "face": "Al₃Ti(110)", "about": "Part of a network of reactions for the thermal atomic layer deposition of Al3Ti on itself. The slab was cut from the crystal at rev-vdW-DF2's lattice (a = 3.833, c = 8.610 Å), and is 8.1 Å thick, with its lowest 57% of atoms held and Al outermost. In rev-vdW-DF2 it had the lowest surface energy of 23 endings of 9 low-index faces that aren't polar, each in its smallest cell, at chemical potentials midway between those of the film's equilibria with its two neighbouring solids. In rev-vdW-DF2's tests of this slab with Cl, CO and an adatom, a finer k-mesh than the energies' moved an energy of adsorption by up to 0.03 eV (1.9%), a wider cell (where the site was the same) by 0.007 eV (0.5%), and more held layers by 0.07 eV (4.5%), where the percentages are of those energies' mean size.", "method": "Plane-wave PAW DFT in our DFT code. rev-vdW-DF2 made the structures and vibrations, from starts that learned potentials proposed, and r²SCAN+rVV10, optB88-vdW and RPBE are single points on those structures. optB88-vdW is close kin to rev-vdW-DF2, so their agreement shows little. RPBE has no dispersion, so it binds large fragments too weakly, to the slab and to each other. A star marks what is adsorbed. Energies are electronic, with no zero-point energy unless they say so. PET-MAD ran with D3 dispersion. The slab is Al66Ti18, with its lowest 48 atoms held, in a cell of 1.40 nm² by 30 Å, with a dipole correction. Its k-mesh is 2×2 shifted for structures and 3×3 shifted for energies, which are extrapolated from a Gaussian smearing of 0.2 eV. Each energy had a search for lower electronic states. rev-vdW-DF2's also tested for a magnet, and the other methods have spin only where it found one. In a bond or a structure the slab's atoms are marked (s) and the layer's (l), and z is from the slab's highest atom under the layer alone. Atoms count as bonded within 1.22 times the sum of their covalent radii plus 0.1 Å, and hollows of different stacking aren't told apart. Wavenumbers are with the slab held still, so by the reduced mass the stretch of a bond to one of its atoms is too low, by up to about half where that atom is much the lighter. The layer is held still too, so the stretch of a heavy atom's bond to one of its light atoms can be several times too low. The layer's copies are spectators, and whatever the equation names is added to them. Every structure has that same count, which stay whole on the slab but are arranged anew, and its energy is taken against the layer alone, as its own search arranged it, which needn't be the lowest way. What is added can squeeze the spectators into the rest of a small cell, which can cost more than on a wide face at this coverage. Only a metal atom that is added, bare or in a complex, may bond to spectators, and not if one of its ligands is their like. Any other bond to one counts as another species, and so as another step. Whether such a layer would form, or last at a process's temperature, isn't tested here.", "the_layer_alone_in_rev-vdW-DF2": {"copies_by_their_bonds": {"C to 1 Al": 7}}, "known_errors": ["Against 9 binding energies of H, O and small molecules on Ru, Rh and Ir, derived from measurements, the mean absolute error was 0.33 eV (29% of the mean size) in rev-vdW-DF2, 0.49 (43%) in r²SCAN+rVV10, 0.33 (29%) in optB88-vdW and 0.29 (25%) in RPBE. In rev-vdW-DF2, all of them were too strong. RPBE's error is mostly that of NH₃ and two alkanes, which it binds too weakly or not at all. In rev-vdW-DF2, 7 differences between them of over 0.2 eV (0.61 on average) were 25% off, and 100% had the right sign. So rev-vdW-DF2 missed our pass mark (0.2 eV and 25%, with differences under 50% off and 85% right in sign). Trends between faces are barely tested. No measured case had a halogen, a precursor or a large ligand, or was on Mo or a compound.", "In all 26 whole reactions that were checked against tabulated enthalpies (of metal halides, carbonyls and RuO₄), all four methods put the way from the gaseous precursor to the film too far uphill, by a mean 1.6 to 1.9 eV a molecule (47% to 57% of the mean size). Their spread doesn't show this error, and how it's shared among the steps is unknown.", "That check is of clean faces. Among spectators only two values were checked, water's binding among O on Ru and CO's barrier to burning among O on Rh (with 0.44 of a layer, against the measured 0.5), and the mean absolute error was 0.18 eV (20% of the mean size) in rev-vdW-DF2, 0.33 (37%) in r²SCAN+rVV10, 0.18 (21%) in optB88-vdW and 0.27 (30%) in RPBE. These are too few for a pass.", "A lower arrangement may exist. A fragment that is no step's reactant has seldom had such a start.", "Of 161 random states and tops on covered faces, a search twice as long from another seed found one lower by over 0.1 eV for 29 (18%), by 1.12 eV at most, and only a higher one for 25. It found one for 1 of the 2 that had none.", "In 14 random cases with no spin in the narrower cells, VASP's r²SCAN+rVV10 gave the saddles' heights over their two ends within 0.008 eV of this program's on average (1.0% of their mean size), and 0.04 eV at worst."], "search": "The learned potential PET-MAD relaxed 56 starts, and then 48 changes to the lowest. The starts brought the free molecule down onto the layer or into a hole in it, or took its poses from the clean face, so a lower form may lie behind a barrier. Some were set aside, as one of the slab's atoms left its site (9 starts). Another learned potential relaxed the lowest again. DFT relaxed 5 of the proposed structures.", "reaction": "Ti(N(CH3)2)2Cl2(g) → Ti(N(CH3)2)2Cl2*", "its_energy_eV": {"covered": {"rev-vdW-DF2": -0.52, "r²SCAN+rVV10": -0.55, "optB88-vdW": -0.74, "RPBE": 0.26, "range": "1.00 eV, 193% of their mean size (0.22 eV without RPBE)", "signs": "differ, but only by RPBE's"}, "clean": {"rev-vdW-DF2": -2.17, "r²SCAN+rVV10": -2.3, "optB88-vdW": -2.23, "RPBE": -0.17}}, "rise_from_the_clean_face_eV": {"rev-vdW-DF2": 1.66, "r²SCAN+rVV10": 1.75, "optB88-vdW": 1.49, "RPBE": 0.43, "range": "1.32 eV, 99% of their mean size (0.26 eV without RPBE)", "signs": "agree"}, "in_rev-vdW-DF2": {"bonded": "it lies clear of the slab", "bonded_on_the_clean_face": "Ti to 4 Al and 1 Ti; N to 1 Al (×2); Cl to 1 Al (×2)", "bonds_to_the_slab_Å": "none, and the nearest contact is 4.96 Å", "own_bonds_Å": {"Ti1–N6": 1.87, "C2–N6": 1.46, "N6–C7": 1.45, "Ti1–N15": 1.88, "C11–N15": 1.45, "N15–C16": 1.46, "Ti1–Cl20": 2.25, "Ti1–Cl21": 2.25}, "bader_charge_e": "not given, as its basins were doubtful", "work_function_eV": {"the_layer_alone": 4.43, "with_it": 4.82}, "wavenumbers_cm-1": "17 19 28 36 42 51 87 94 98 105 110 114 120 151 191 205 217 231 235 292 307 314 331 393 454 577 597 935 941 1039 1041 1051 1054 1101 1103 1136 1144 1241 1244 1385 1389 1410 1411 1414 1417 1429 1432 1434 1437 1454 1457 2872 2884 2884 2888 2913 2929 2933 2936 2982 2992 3022 3026", "to_the_nearest_spectators_Å": ["H9–H(l) 2.60", "H19–H(l) 2.65", "H10–H(l) 2.68"], "structure_Å": "Ti1 0.00 0.00 6.50; C2 2.63 0.85 7.10; H3 3.53 0.74 6.45; H4 2.50 -0.10 7.65; H5 2.84 1.64 7.84; N6 1.46 1.16 6.30; C7 1.56 2.40 5.56; H8 1.69 3.26 6.24; H9 2.44 2.37 4.89; H10 0.67 2.56 4.94; C11 1.79 -2.14 5.27; H12 2.50 -1.32 5.14; H13 1.65 -2.63 4.28; H14 2.24 -2.90 5.94; N15 0.53 -1.66 5.79; C16 -0.46 -2.72 5.95; H17 -1.41 -2.31 6.33; H18 -0.12 -3.48 6.67; H19 -0.67 -3.21 4.98; Cl20 -1.79 0.79 5.39; Cl21 -0.42 -0.34 8.68; H(l) 3.88 4.25 3.81; H(l) -1.28 -5.47 3.74; H(l) -1.45 3.75 3.79"}, "notes": ["Ti(N(CH3)2)2Cl2* is bound differently on the clean face (Ti to 4 Al and 1 Ti; N to 1 Al (×2); Cl to 1 Al (×2)), so the two faces' values are of unlike states."], "run_times": ["a search for a fragment's layers with the learned potential PET-MAD (182 atoms): 11,547 s on 16 vCPUs (AMD EPYC).", "anneals by molecular dynamics, and relaxations with a learned potential, and not DFT (133 atoms): 86 s on one shared H100.", "relaxations with a learned potential, and not DFT, 2 runs (133 to 154 atoms): 2 to 3 s each on one shared H100.", "rev-vdW-DF2 relaxation of a slab in our DFT code, 9 runs (133 to 154 atoms): 88 to 656 s each on 16 vCPUs (AMD EPYC, Intel Xeon).", "rev-vdW-DF2 single point on a slab in our DFT code, with a search for lower electronic states, 4 runs (133 to 154 atoms): 40 to 333 s each on 16 vCPUs (AMD EPYC, Intel Xeon).", "a search for a fragment's poses with the learned potential PET-MAD (105 atoms): 1,803 s on 16 vCPUs (Intel Xeon).", "a search for a fragment's poses among spectators with the learned potential PET-MAD (154 atoms): 906 s on 16 vCPUs (AMD EPYC).", "r²SCAN+rVV10 single point on a slab in our DFT code, with a search for lower electronic states, 2 runs (133 to 154 atoms): 140 to 284 s each on 16 vCPUs (AMD EPYC, Intel Xeon).", "optB88-vdW single point on a slab in our DFT code, with a search for lower electronic states, 2 runs (133 to 154 atoms): 103 to 140 s each on 16 vCPUs (Intel Xeon).", "RPBE single point on a slab in our DFT code, with a search for lower electronic states, 2 runs (133 to 154 atoms): 42 to 146 s each on 16 vCPUs (AMD EPYC, Intel Xeon).", "rev-vdW-DF2 force constants of an adsorbate by finite differences in our DFT code, 4 runs (154 atoms): 477 to 555 s each on 16 vCPUs (AMD EPYC)."]}